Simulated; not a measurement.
{"formula": "Li8LuO6", "space_group": "R-3", "property": "magnetocrystalline anisotropy and orbital moments", "method": {"name": "r²SCAN with spin–orbit coupling, by second variation with a local stand-in for r²SCAN's exchange–correlation kernel in the spins' response", "program": "dft", "known_error": "On 20 ferromagnetic metals in our tests, given their measured structures and orders, it had the measured easy direction for 15 and the anisotropy constant within a factor of two for 10, but another order can reverse its sign."}, "notes": ["These values belong to the calculated collinear order, which may well not be the real one, and another order would have others.", "The finest k-mesh has 2,744 points, with 84 empty bands and a smearing of 0.1 eV.", "The remaining notes are on the crystal's structure and ground state.", "r²SCAN can give a metal moments that are too large, or that the real one lacks, and can choose the wrong order."], "caution": "The crystal's structure or ground state is in some doubt; see the notes after the results.", "structure": {"cell": {"a": 5.499, "c": 15.654}, "sites": [["Li", "6c", 0, 0, 0.3471], ["Li", "18f", 0.0178, 0.3692, 0.878], ["Lu", "3a", 0, 0, 0], ["O", "18f", 0.0094, 0.3552, 0.7504]], "relaxed_in": "r²SCAN", "starting_structure": "a calculated one from the Open Quantum Materials Database"}, "values": {"anisotropy_constant_MJ_per_m3": null}, "ground_state": {"method": "r²SCAN", "program": "dft", "energy_above_hull_meV_per_atom": 59, "magnetic_order": "ferromagnetic"}, "notes_on_the_results": {"notes": ["None of the figures below is given as a value, since it is an oxide or a halide that comes out as a metal, which is often false and then spoils the anisotropy.", "Spin–orbit coupling is added to the collinear state by second variation. In r²SCAN the spin moments within atomic spheres are Lu 0.12, O 0.13 μB. The net spin moment gives μ₀M = 0.08 T.", "The spins come out lying in the plane at right angles to c. Along c they cost 0.063 meV per magnetic atom more, so K = −0.074 MJ/m³, to within about 0.008 from the k-points and their smearing.", "Orbital moments within atomic spheres, in second variation, with the spins along c and then along a, and positive where parallel to the atom's spin: Lu 0.138 and 0.156; O −0.004 and −0.005 μB.", "The remaining notes are on the crystal's structure and ground state.", "The ground state's Fermi level lies about 0.3 eV below a gap of about 6.0 eV, with 1 hole between them for every 15 atoms. The crystal's carriers and moments are those of holes in its anions' p bands. A functional without exact exchange spreads such holes too far, and so can a hybrid on the same symmetric structure. A real crystal would probably trap them, on single anions or in bonds between two, and not be a magnetic metal."]}, "run_times": {"this_property": ["r²SCAN single point with force-theorem magnetic anisotropy, 2 runs (15 atoms, 7×7×7 k-mesh, spin-polarised): 27 s and 1.9 min (14×14×14 k-mesh for the non-self-consistent bands) on 16 vCPUs (Intel Xeon).", "pymatgen, Ewald sums of magnetic dipoles: 2 s on 4 vCPUs (Intel Xeon).", "Together these used 38 vCPU-minutes."]}}